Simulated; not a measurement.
{"formula": "Ag3SbSe2S2", "space_group": "C2", "property": "phonon spectrum", "method": {"name": "harmonic phonons by finite displacements in r²SCAN+rVV10", "program": "The DFT code for the forces and phonopy 4.13 for the dynamical matrices, with our own scripts for the force constants, their interpolation and the sums", "known_error": "In our tests of r²SCAN on insulators without moments, the highest optical frequency at Γ, without any longitudinal shift, was typically 1.3% from the measured one (91 crystals) and the entropy at 298 K 1.2% (62), with nine in ten within about 6 and 4%, but one soft polar mode was 30% too low. Those tests had phonopy's usual interpolation, and not this one, which hasn't been tested against measurement. It's least sure for the softest sound waves, which it can make too stiff or too soft, and so for the displacements, above all in layers, chains or molecules."}, "notes": ["The force constants are from frozen waves at 6 distinct wavevectors, on a superlattice that is at least 11 Å across.", "The LO–TO splitting is from Born charges and ε∞ found by perturbation theory with r²SCAN.", "The optical frequencies at Γ are without the shift of the longitudinal modes.", "The sums over the modes are given whether or not the crystal survives to each temperature, and leave out anharmonicity and thermal expansion.", "An instability between the calculated wavevectors could be missed, as could a weak one to a uniform strain.", "The Debye temperature is that of a Debye spectrum with the same mean frequency, and can lie far from the usual one, which rests on the sound waves.", "Wavevectors q are in the reciprocal axes of the conventional cell.", "The values leave out spin–orbit coupling.", "The remaining notes are on the crystal's structure and ground state.", "r²SCAN+rVV10 puts Cu's and Ag's filled d levels too high, so such a compound's gap is typically 0.6 to 1.1 eV too narrow, and can close."], "caution": "The crystal's structure or ground state is in some doubt; see the notes after the results.", "values": {"has_imaginary_modes": false, "highest_frequency_cm-1": 353, "optical_frequencies_at_gamma_cm-1": [39, 42, 49, 54, 56, 64, 81, 89, 109, 124, 140, 168, 175, 206, 208, 224, 229, 234, 244, 325, 340], "highest_longitudinal_frequency_at_gamma_cm-1": 353, "frequencies_at_zone_boundary_cm-1": {"q = (1, 0, 1/2)": [26, 29, 36, 42, 47, 48, 59, 59, 79, 87, 91, 102, 119, 142, 168, 172, 202, 218, 219, 229, 238, 240, 330, 350], "q = (0, 0, 1/2)": [27, 30, 33, 39, 50, 51, 56, 63, 72, 84, 90, 104, 124, 139, 173, 177, 209, 210, 221, 226, 241, 245, 328, 343], "q = (1/2, 1/2, 1/2)": [27, 33, 36, 36, 42, 44, 51, 58, 73, 83, 94, 104, 117, 145, 170, 176, 204, 216, 221, 230, 236, 240, 328, 345], "q = (1/2, 1/2, 0)": [27, 33, 36, 38, 43, 51, 61, 64, 74, 85, 89, 103, 121, 141, 169, 171, 206, 215, 225, 228, 233, 241, 334, 343], "q = (1, 0, 0)": [30, 33, 34, 40, 41, 50, 50, 60, 71, 86, 92, 110, 120, 137, 170, 176, 210, 212, 222, 226, 237, 244, 327, 347]}, "dispersion_cm-1": {"(ζ, 0, 0)": {"ζ = 0": [0, 0, 0, 40, 42, 49, 55, 57, 64, 81, 89, 110, 124, 143, 168, 175, 206, 211, 224, 234, 235, 244, 325, 345], "ζ = 1/4*": [13, 13, 20, 40, 40, 48, 55, 58, 63, 81, 91, 109, 124, 142, 169, 175, 206, 212, 224, 233, 235, 244, 326, 345], "ζ = 1/2*": [22, 26, 34, 37, 40, 48, 54, 61, 62, 81, 93, 109, 123, 140, 170, 175, 206, 214, 222, 231, 236, 244, 326, 346], "ζ = 3/4*": [28, 33, 35, 36, 41, 49, 52, 60, 67, 83, 93, 109, 121, 138, 170, 176, 207, 214, 222, 228, 237, 244, 327, 347], "ζ = 1": [30, 33, 34, 40, 41, 50, 50, 60, 71, 86, 92, 110, 120, 137, 170, 176, 210, 212, 222, 226, 237, 244, 327, 347]}, "(0, ζ, 0)": {"ζ = 0": [0, 0, 0, 39, 43, 49, 54, 57, 64, 85, 89, 109, 126, 140, 169, 175, 206, 208, 224, 229, 236, 247, 337, 340], "ζ = 1/4*": [20, 25, 35, 37, 44, 50, 53, 61, 64, 85, 89, 106, 124, 141, 169, 173, 206, 210, 225, 229, 234, 245, 337, 340], "ζ = 1/2*": [25, 34, 37, 39, 44, 52, 61, 64, 72, 86, 88, 103, 121, 141, 169, 172, 206, 214, 226, 229, 231, 241, 335, 342], "ζ = 3/4*": [27, 34, 37, 40, 40, 52, 55, 62, 74, 87, 90, 106, 120, 139, 169, 175, 208, 213, 224, 227, 238, 239, 330, 345], "ζ = 1": [30, 33, 34, 40, 41, 50, 50, 60, 71, 86, 92, 110, 120, 137, 170, 176, 210, 212, 222, 226, 237, 244, 327, 347]}, "(0, 0, ζ)": {"ζ = 0": [0, 0, 0, 40, 42, 49, 54, 57, 64, 81, 89, 110, 124, 141, 168, 176, 206, 212, 224, 234, 239, 244, 325, 341], "ζ = 1/8*": [11, 13, 25, 38, 44, 49, 55, 56, 64, 80, 89, 109, 124, 140, 169, 176, 204, 214, 224, 233, 239, 243, 326, 341], "ζ = 1/4*": [20, 22, 35, 39, 46, 53, 55, 58, 65, 81, 89, 107, 124, 139, 170, 177, 203, 215, 225, 230, 241, 242, 327, 342], "ζ = 3/8*": [26, 27, 34, 39, 48, 53, 56, 62, 69, 83, 89, 105, 124, 139, 172, 177, 205, 214, 224, 225, 241, 244, 328, 343], "ζ = 1/2": [27, 30, 33, 39, 50, 51, 56, 63, 72, 84, 90, 104, 124, 139, 173, 177, 209, 210, 221, 226, 241, 245, 328, 343]}}, "density_of_states": {"bin_width_cm-1": 20, "percent_of_modes": [0, 16, 15, 6, 8, 6, 3, 3, 8, 0, 9, 12, 4, 0, 0, 0, 4, 4]}, "mean_frequency_cm-1": 138, "mean_frequency_by_element_cm-1": {"Ag": 74, "Sb": 147, "Se": 135, "S": 234}, "debye_temperature_of_the_mean_frequency_K": 265, "widest_gap_cm-1": 78, "branch_groups": [{"branches": 11, "range_cm-1": [0, 95], "kinetic_energy_percent": {"Ag": 65, "Se": 17, "Sb": 12}}, {"branches": 1, "range_cm-1": [102, 111], "kinetic_energy_percent": {"Sb": 37, "Ag": 36, "Se": 14, "S": 13}}, {"branches": 1, "range_cm-1": [117, 126], "kinetic_energy_percent": {"Se": 71, "Ag": 15}}, {"branches": 1, "range_cm-1": [137, 145], "kinetic_energy_percent": {"Se": 52, "Ag": 44}}, {"branches": 2, "range_cm-1": [168, 178], "kinetic_energy_percent": {"Se": 69, "Ag": 22}}, {"branches": 6, "range_cm-1": [202, 247], "kinetic_energy_percent": {"S": 58, "Se": 22, "Sb": 11}}, {"branches": 2, "range_cm-1": [325, 353], "kinetic_energy_percent": {"S": 79, "Sb": 20}}], "zero_point_energy_meV_per_atom": 25.7, "vibrational_free_energy_meV_per_atom": {"50 K": 24, "100 K": 16, "200 K": -12, "298 K": -50, "600 K": -213, "1000 K": -488}, "vibrational_entropy_J_per_K_mol_atoms": {"50 K": 9.3, "100 K": 19.3, "200 K": 33.4, "298 K": 42.6, "600 K": 59.5, "1000 K": 72.2}, "isochoric_heat_capacity_J_per_K_mol_atoms": {"50 K": 11.3, "100 K": 17.7, "200 K": 22.4, "298 K": 23.7, "600 K": 24.6, "1000 K": 24.8}, "isochoric_specific_heat_at_298_K_J_per_g_K": 0.284, "mean_on_site_force_constant_N_per_m": {"Ag": 52, "Sb": 226, "Se": 105, "S": 117}, "rms_displacement_along_one_axis_at_298_K_Å": {"Ag": 0.178, "Sb": 0.116, "Se": 0.142, "S": 0.136}, "rms_displacement_along_one_axis_at_0_K_Å": {"Ag": 0.055, "Sb": 0.04, "Se": 0.049, "S": 0.056}, "rms_displacement_by_axis_at_298_K_Å": {"Ag": {"a": 0.177, "b": 0.184, "c": 0.163}, "Sb": {"a": 0.115, "b": 0.12, "c": 0.112}, "Se": {"a": 0.147, "b": 0.145, "c": 0.136}, "S": {"a": 0.136, "b": 0.134, "c": 0.129}}}, "structure": {"cell": {"a": 12.639, "b": 5.698, "c": 6.149, "beta": 118.61}, "sites": [["Ag", "2a", 0, 0, 0], ["Ag", "4c", 0.2191, 0.3434, 0.2694], ["Sb", "2b", 0, 0.4438, 0.5], ["Se", "4c", 0.1435, 0.169, 0.8354], ["S", "4c", 0.1099, 0.6717, 0.3511]], "relaxed_in": "r²SCAN+rVV10", "starting_structure": "a calculated one from the Open Quantum Materials Database"}, "ground_state": {"method": "r²SCAN+rVV10", "program": "dft", "energy_above_hull_meV_per_atom": 42, "magnetic_order": "none"}, "notes_on_the_results": {"notes": ["For the interpolation, each force constant, apart from the dipoles' part, which is summed by Ewald's method, is shared among its pair's periodic images, with weights that fall as the seventh power of their distance, and the shares are then adjusted to meet Born and Huang's conditions of rotational invariance and zero stress. That leaves the modes at the superlattice's own wavevectors as they were calculated.", "The zone's boundary is listed only where a wave doubles the cell. The softest mode there has 66% of its kinetic energy on Ag and 31% on Se. Ag moves furthest.", "The dispersion's lines are in the reciprocal axes of the conventional cell, and run from Γ up to the wave that doubles the primitive cell. A point with * is interpolated, which is least sure for the lowest branches, and can make a real mode imaginary, or an imaginary one real. At ζ = 0 the longitudinal modes have their shift for that direction.", "The remaining notes are on the crystal's structure and ground state.", "The crystal's relaxation moved far from the starting structure."]}, "run_times": {"this_property": ["r²SCAN+rVV10 single point, 114 runs: from 12 s (8 atoms, 256 k-points) to 42 s (16 atoms, 128 k-points) on 16 vCPUs (AMD EPYC), summing to 54 min.", "r²SCAN DFPT permittivity and Born charges with their ground state (8 atoms, 200 k-points, further k-points of its own for the field's response): 76 s on 16 vCPUs (AMD EPYC).", "phonopy, phonon spectrum and thermal properties from given force constants (8 atoms): 2 s on 4 vCPUs (Intel Xeon).", "phonopy, phonon spectrum and thermal properties from given force constants (8 atoms): 19 s on 1 vCPU (Intel Xeon).", "phonopy, phonon density of states from given force constants (8 atoms): 8 s on 1 vCPU (Intel Xeon).", "phonopy, phonon dispersion from given force constants (8 atoms): 1 s on 1 vCPU (Intel Xeon).", "Together these used 15 vCPU-hours."]}}